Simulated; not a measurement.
{"formula": "Sc4In3Al", "space_group": "P4/mmm", "property": "optical response and colour of a metal", "method": {"name": "r²SCAN", "program": "dft", "known_error": "In our tests on 21 metals, its reflectance near 633 nm missed the measured one by 4 percentage points in the median, but by 19 to 28 in copper, TiN and AuAl₂, and in an earlier test by 38 in VN."}, "notes": ["The spectrum is that of independent particles, without local fields or spin–orbit coupling. The free electrons' damping isn't calculated, but taken as 0.1 eV. The transitions between bands are smeared by 0.1 eV, and their lifetimes, which would smooth peaks and dips, are left out.", "A reflectance is a flat surface's at normal incidence, and the colour is that of its mirror reflection in daylight. They and ε are means over polarisations. The film is free-standing and has that mean ε, and the sunlight is AM1.5G. The sphere is far smaller than the wavelength, and a value for a range is a mean over photon energy.", "These are the figures of the magnetic order that is given, and can change much with that order. The plasma energy and colour can be far off if the moments are false.", "The lowest plasmon is taken as the first energy at which ε₁ rises through zero with an ε₂ under 2, or under 5 if that zero is sharp. The strongest peak of energy loss can lie far higher. Over 8 eV ε₁ often grazes zero, so the plasmon can be many eV wide, and another zero could have counted. Its energy hasn't been tested against measurement.", "The remaining notes are on the crystal's structure and ground state.", "r²SCAN can give a metal moments that are too large, or that the real one lacks, and can choose the wrong order."], "caution": "The crystal's structure or ground state is in some doubt; see the notes after the results.", "structure": {"cell": {"a": 3.157, "c": 17.278}, "sites": [["Sc", "2g", 0, 0, 0.128], ["Sc", "2g", 0, 0, 0.3845], ["In", "1c", 0.5, 0.5, 0], ["In", "2h", 0.5, 0.5, 0.2551], ["Al", "1d", 0.5, 0.5, 0.5]], "relaxed_in": "r²SCAN", "starting_structure": "a calculated one from the Alexandria database"}, "values": {"unscreened_plasma_energy_of_free_electrons_eV": 3.62, "least_unscreened_plasma_energy_over_polarisations_eV": 3.22, "polarisation_of_plasmon_and_onset": "across c", "lowest_plasmon_eV": 13.15, "interband_onset_eV": null, "reflectance_percent": {"450 nm": 49, "550 nm": 47, "633 nm": 48, "650 nm": 48}, "permittivity_at_633_nm": {"ε1": 3.4, "ε2": 17}, "interband_ε2": {"0.5 eV": 43, "0.75 eV": 33, "1 eV": 26, "1.25 eV": 16, "1.5 eV": 17, "2 eV": 16, "3 eV": 15, "5 eV": 11}, "colour_CIELAB": {"L*": 75, "a*": 0, "b*": -1, "C*": 1}, "sunlight_absorbed_by_an_opaque_piece_percent": 47, "daylight_through_a_10_nm_film_percent": 27, "width_of_hyperbolic_range_eV": 0.0, "absorption_of_a_small_sphere_in_water_um2_per_um3": {"400 to 700 nm": 15, "700 to 1350 nm": 7.2}, "mean_interband_ε2_from_800_to_2500_nm": 26}, "ground_state": {"method": "r²SCAN", "program": "dft", "energy_above_hull_meV_per_atom": 6, "magnetic_order": "antiferromagnetic", "kind_of_order_is_decided_in_this_method": false}, "notes_on_the_results": {"notes": ["The free electrons' plasma energy is 3.62 eV (3.8 across c and 3.2 along c). The plasmon is given for light polarised across c, where the crystal conducts best. That polarisation's ε₁ first rises through zero at 1.36 eV, but with an ε₂ of 17 that is too damped to count as a plasmon. The lowest zero that is sharp, or has little loss, is the plasmon at 13.15 eV.", "Up to 8 eV, the mean ε₂ of the transitions between bands has a local peak of 12 at 4.3 eV. For light polarised across c, the ε₂ of the transitions between bands is already over 1 at 0.3 eV, the lowest energy that is looked at, so no onset is given. A clear window, in which it stays under 1 just above the plasmon, is looked for only where the plasmon lies under 5 eV.", "Between 0.5 and 5 eV, a small sphere of it in water absorbs with its most prominent peak at 3.79 eV, where its cross-section for each volume is 38 μm² per μm³ and ε is 1.1 + 7.4i for the polarisation that absorbs most. The sphere's plasmon needs ε₁ near −3.5 and a small ε₂.", "From 4.30 eV to 5.43 eV, ε₁ is negative for one polarisation and positive for another, and that is the widest of several such stretches. But to count as hyperbolic it has to be larger in size than ε₂ in both, and no such range is 0.05 eV wide. Within that stretch it comes nearest at 4.84 eV, where ε is −4.0 + 13i across c and 2.9 + 9.1i along c.", "The remaining notes are on the crystal's structure and ground state.", "The magnetic order is undecided, since the lowest states are too close to rank with confidence."]}, "run_times": {"this_property": ["r²SCAN single point with independent-particle optics (8 atoms, 484 k-points, 242-point k-mesh for the optics, 115 bands, k·p interpolation between the k-points, spin-polarised): 3.2 min on 4 vCPUs (AMD EPYC)."]}}